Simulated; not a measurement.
{"series": "Loss of a proton from In(III) with n × 5-aminotetrazolate, at a net charge of +3 − n", "what_changes": "the number of ligands, n", "about": "These values are gathered from the members' own records, and the series may have further members that aren't given here. A pair of members is compared in the methods that have both. The methods disagree on it if two put it in opposite orders, each by more than any stated margin, and it's otherwise too close to tell if one is within that margin. Signs are counted likewise. A percentage is null where the mean size is within the margin. Agreement between methods doesn't show that they're right.", "quantities": [{"quantity": "pKa, with 12 outer waters", "methods_and_checks": ["Single points in def2-TZVPD and SMD water, with any CCSD(T) in a local approximation (DLPNO) and near its basis limit, on B3LYP-D4's structures and vibrations of the lowest forms that a learned potential proposed, at 25 °C. Any CCSD(T) has ωB97M-V's outer waters. All methods share their arrangements, which scatter by about 6 kJ/mol a solute, so small differences between members may be chance. Against 183 pKa values of complexes and oxoacids that were measured, or follow from measured constants, ωB97M-V's values with 12 outer waters were 1.6 powers of ten off on average (26% of their mean size), with a mean error of −0.3. The other methods' average misses were: PBE0-D3(BJ) 2.2, r²SCAN-D4 2.6, CCSD(T) 2.1 (on 81). Between like-charged cases that differ only in the ion or the ligand, the 1548 changes were off by 55% of their measured mean size, and 90% of the 1221 of a power of ten or more had the right sign. Within one oxidation state, the 563 changes were off by 80% of their measured mean size, and 85% of the 362 of a power of ten or more had the right sign. The check of ωB97M-V, whose marks were 2 powers of ten, 50% and 85%, was missed. "], "members": [{"member": "n = 1", "note": "[In(CH₃N₅)(OH)(H₂O)₄]²⁺ ⇌ [In(CH₃N₅)(OH)₂(H₂O)₃]⁺ + H⁺.", "ωB97M-V": 6.7, "PBE0-D3(BJ)": 6.7, "r²SCAN-D4": 5.2, "CCSD(T)": 6.6}, {"member": "n = 2", "note": "[In(CH₂N₅)(CH₃N₅)(OH)(H₂O)₃]⁺ ⇌ [In(CH₂N₅)₂(OH)(H₂O)₃] + H⁺.", "ωB97M-V": 7.2, "PBE0-D3(BJ)": 6.5, "r²SCAN-D4": 6.3}], "agreement": {"margin": 0.5, "all methods": {"on_each_member's_sign": {"agree": 2, "disagree": 0}, "on_each_pair's_order": {"agree": 0, "disagree": 0, "too_close_to_tell": 1}}, "PBE0-D3(BJ) against ωB97M-V": {"on_each_member's_sign": {"agree": 2, "disagree": 0}, "on_each_pair's_order": {"agree": 0, "disagree": 0, "too_close_to_tell": 1}, "mean_difference": -0.35, "mean_absolute_difference_as_percent_of_the_mean_size": 5.0, "mean_absolute_difference_in_changes_between_members_as_percent_of_their_mean_size": null}, "r²SCAN-D4 against ωB97M-V": {"on_each_member's_sign": {"agree": 2, "disagree": 0}, "on_each_pair's_order": {"agree": 0, "disagree": 0, "too_close_to_tell": 1}, "mean_difference": -1.2, "mean_absolute_difference_as_percent_of_the_mean_size": 17.3, "mean_absolute_difference_in_changes_between_members_as_percent_of_their_mean_size": null}}}, {"quantity": "pKa, with no outer waters", "methods_and_checks": ["Single points in def2-TZVPD and SMD water, with any CCSD(T) in a local approximation (DLPNO) and near its basis limit, on B3LYP-D4's structures and vibrations of the lowest forms that a learned potential proposed, at 25 °C. Each species' form was chosen by ωB97M-V, allowing for outer waters, and so needn't be its lowest without them, or in another method. Against 184 pKa values of complexes and oxoacids that were measured, or follow from measured constants, ωB97M-V's values with no outer waters were 3.7 powers of ten off on average (61% of their mean size), with a mean error of −1.6. The other methods' average misses were: PBE0-D3(BJ) 3.7, r²SCAN-D4 3.6, LC-ωPBE-D3(BJ) 3.8, CCSD(T) 4.3 (on 98). Between like-charged cases that differ only in the ion or the ligand, the 1583 changes were off by 91% of their measured mean size, and 87% of the 1256 of a power of ten or more had the right sign. Within one oxidation state, the 564 changes were off by 118% of their measured mean size, and 85% of the 363 of a power of ten or more had the right sign. The check of ωB97M-V, whose marks were 2 powers of ten, 50% and 85%, was missed. "], "members": [{"member": "n = 1", "note": "[In(CH₃N₅)(OH)(H₂O)₄]²⁺ ⇌ [In(CH₃N₅)(OH)₂(H₂O)₃]⁺ + H⁺.", "ωB97M-V": 2.8, "PBE0-D3(BJ)": 5.2, "r²SCAN-D4": 3.8, "LC-ωPBE-D3(BJ)": 5.7, "CCSD(T)": 4.4}, {"member": "n = 2", "note": "[In(CH₂N₅)(CH₃N₅)(OH)(H₂O)₃]⁺ ⇌ [In(CH₂N₅)₂(OH)(H₂O)₃] + H⁺.", "ωB97M-V": 3.4, "PBE0-D3(BJ)": 6.2, "r²SCAN-D4": 5.1, "LC-ωPBE-D3(BJ)": 7.0}], "agreement": {"margin": 0.5, "all methods": {"on_each_member's_sign": {"agree": 2, "disagree": 0}, "on_each_pair's_order": {"agree": 1, "disagree": 0}}, "PBE0-D3(BJ) against ωB97M-V": {"on_each_member's_sign": {"agree": 2, "disagree": 0}, "on_each_pair's_order": {"agree": 1, "disagree": 0}, "mean_difference": 2.6, "mean_absolute_difference_as_percent_of_the_mean_size": 83.9, "mean_absolute_difference_in_changes_between_members_as_percent_of_their_mean_size": 66.7}, "r²SCAN-D4 against ωB97M-V": {"on_each_member's_sign": {"agree": 2, "disagree": 0}, "on_each_pair's_order": {"agree": 1, "disagree": 0}, "mean_difference": 1.35, "mean_absolute_difference_as_percent_of_the_mean_size": 43.5, "mean_absolute_difference_in_changes_between_members_as_percent_of_their_mean_size": 116.7}, "LC-ωPBE-D3(BJ) against ωB97M-V": {"on_each_member's_sign": {"agree": 2, "disagree": 0}, "on_each_pair's_order": {"agree": 1, "disagree": 0}, "mean_difference": 3.25, "mean_absolute_difference_as_percent_of_the_mean_size": 104.8, "mean_absolute_difference_in_changes_between_members_as_percent_of_their_mean_size": 116.7}}}]}